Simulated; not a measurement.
{"formula": "MnS", "space_group": "Fm-3m", "property": "relaxed structure and ground state", "method": {"name": "B3LYP", "program": "dft", "in_general": "The crystal is relaxed with density functional theory in a plane-wave PAW code, using B3LYP, a hybrid functional that was fitted to molecules, with a fifth of exact exchange, with spin. DFT starts from a learned potential's guess (PET-MAD or PET-OMat) where that lies near the starting structure, and from the starting structure too where the guess goes far. A few collinear magnetic orders are tried wherever a moment survives, and the relaxation keeps the starting symmetry unless such an order lowers it. All this is at 0 K, for perfectly ordered crystals, without zero-point energy, spin–orbit coupling, a Hubbard U or long-range dispersion forces. Here r²SCAN relaxes each crystal first and searches its magnetic orders. B3LYP then relaxes it again on a coarser k-mesh, and its energy is corrected to the usual mesh by the change that r²SCAN shows between the two. In HSE06, where we tested it, that leaves an error of about 2 meV per atom in an insulator, and up to 20 in a metal. Where both functionals give a crystal no moments and a gap of over 0.15 eV, and r²SCAN shows that the coarser mesh displaces its structure, that is corrected in the same way."}, "values": {"volume_Å3_per_atom": 18.33, "density_g_per_cm3": 3.94, "formation_energy_eV_per_atom": -1.16, "band_gap_eV": 3.16, "least_direct_gap_eV": 3.68, "magnetic_order": "antiferromagnetic", "net_spin_moment_μB_per_formula_unit": 0.0, "largest_atomic_spin_moment_μB": 4.41}, "structure": {"cell": {"a": 5.274}, "sites": [["Mn", "4a", 0, 0, 0], ["S", "4b", 0.5, 0.5, 0.5]], "relaxed_in": "B3LYP", "starting_structure": "a measured one from the Crystallography Open Database", "before_relaxation": {"space_group": "Fm-3m", "cell": {"a": 5.224}, "sites": [["Mn", "4a", 0, 0, 0], ["S", "4b", 0.5, 0.5, 0.5]]}}, "measured": ["Measured at an unlisted temperature: a = 5.224 Å (Wyckoff, Crystal Structures, volume 1, 1963; COD 9008675). The relaxed volume is 2.9% larger."], "notes_on_the_results": {"notes": ["Relaxed MnS: space group Fm-3m, 2 atoms in the primitive cell, 18.33 Å³ per atom, 3.94 g/cm³", "Neighbours: Mn has 6 S at 2.64 Å [MnS₆ octahedron]. S has 6 Mn at 2.64 Å. The shortest Mn–Mn distance is 3.73 Å.", "DFT ends in this structure both from the starting structure and from a learned potential's guess.", "Formation energy: −1.160 eV per atom, from antiferromagnetic δ-Mn (space group Im-3m, not its usual form) and orthorhombic S₈ (space group Fddd).", "Magnetism: antiferromagnetic, with no net moment. Spins are opposed in half of the Mn–Mn pairs at 3.73 Å and in all at 5.27 Å. The spins form alternating (111) layers, 3.0 Å apart. The pairs that S bridges at over 140° are Mn–S–Mn at 5.27 Å (180°), all opposed. The moments within atomic spheres, whose radii are about 0.4 of each atom's shortest bond and so grow with it, are Mn ±4.41 μB. r²SCAN searched the magnetic orders from five collinear starts, and its best with opposed spins was then relaxed in B3LYP, as were parallel spins. In B3LYP it lies 93 meV per Mn below them. In r²SCAN itself, the best order with opposed spins lies 116 meV per Mn below parallel spins.", "r²SCAN had relaxed the crystal to 17.26 Å³ per atom.", "Band gap (B3LYP): 3.16 eV, indirect. The least direct gap is 3.68 eV. That is in the zone of the magnetic cell, which is twice as large as the crystal's primitive cell and folds its bands. On this structure r²SCAN's gap is 1.90 eV, and its least direct gap is 2.35 eV."]}, "run_times": {"this_calculation": ["r²SCAN single point, 13 runs (spin-polarised): from 1 s (2 atoms, 6×6×6 k-mesh) to 22 s (4 atoms, 864 k-points, light settings) on 4 vCPUs, summing to 1.9 min.", "r²SCAN relaxation, 4 runs (spin-polarised): from 4 s (2 atoms, 1,024 k-points, 2 steps) to 37 s (4 atoms, 108 k-points, 5 steps) on 4 vCPUs (Intel Xeon), summing to 68 s.", "B3LYP single point, 4 runs (spin-polarised): from 5 s (2 atoms, 128 k-points) to 20 s (4 atoms, 64 k-points) on 16 vCPUs, summing to 43 s.", "PBEsol+U single point, 2 runs (spin-polarised): 1 s (4 atoms, 32 k-points) and 1 s (2 atoms, 4×4×4 k-mesh) on 4 vCPUs (AMD EPYC).", "B3LYP relaxation, 2 runs (spin-polarised): 12 s (2 atoms, 128 k-points, 3 steps) and 35 s (4 atoms, 64 k-points, 5 steps) on 16 vCPUs (AMD EPYC).", "r²SCAN single point with band energies, 2 runs (4 atoms, 500 k-points, spin-polarised): 4 s (bands at 8 k-points) and 12 s (bands at 99 k-points) on 4 vCPUs.", "B3LYP single point with band energies (4 atoms, 108 k-points, bands at 3 k-points, spin-polarised): 16 s on 16 vCPUs (AMD EPYC).", "Together these used 42 vCPU-minutes."]}}